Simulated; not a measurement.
{"formula": "C11H8Fe2O7Te2", "space_group": "P-1", "property": "orbital make-up of the electronic states", "method": {"name": "r²SCAN+rVV10, with Löwdin's projections of the states", "program": "our DFT code", "known_error": "In our tests on 61 crystals, our DFT code and VASP agreed within 0.05 eV on a centre and 1 point on a share nine times in ten, but another choice of orbitals often changes a share by 10 to 60% of itself, and typically moves a centre by 0.1 eV, or by 0.3 for an early metal's d and 0.7 for a metal's p."}, "notes": ["Our DFT code projects the states on free atoms' orbitals, made orthogonal by Löwdin's method, and our own script averages over energy, so counts and shares are approximate.", "A shell's centre is the mean energy of the middle 80% of its filled states, over all its element's atoms, and its marks are the means around their 10% and 90% points. Its count includes its share of the bonds, so a formally empty shell has one too.", "What a shell has below the lowest energy that is counted, as in the 2s bands of N, O and F, is left out, so its count can be short.", "Energies are from the valence-band top, and states are counted down to −12 eV, or −17 for Te 5s. A shell may have gaps between its marks, so its centre is a mean and needn't be a level. Weight in a distant band can pull a mark far out, and the centre too.", "The shares of the highest filled and the lowest empty state are means over any states that are degenerate with them. Those within 0.3 eV can differ, since a flatter band nearby can outweigh that state.", "The rest of the states lies in shells that aren't named, such as most elements' outer s, or in no orbital, as between the atoms. Most metals' empty p shells aren't projected on, so their neighbours' counts and shares take in part of that weight.", "These states are calculated without spin–orbit coupling, which would split Te 5p.", "The remaining notes are on the crystal's structure and ground state.", "In a crystal of molecules, the gap in r²SCAN+rVV10 was typically 35 to 45% narrower than by G₀W₀ in our tests."], "structure": {"cell": {"a": 7.639, "b": 8.942, "c": 12.24, "alpha": 101.6, "beta": 94.15, "gamma": 110.23}, "sites": [["Fe", "2i", 0.0188, 0.3822, 0.2164], ["Fe", "2i", 0.3503, 0.7359, 0.8336], ["H", "2i", 0.0041, 1.0061, 0.6975], ["H", "2i", 0.0163, 0.7954, 0.5303], ["H", "2i", 0.2134, 0.1695, 0.7684], ["H", "2i", 0.2365, 0.8151, 0.4825], ["H", "2i", 0.2453, 0.2365, 0.5884], ["H", "2i", 0.2347, 0.0842, 0.465], ["H", "2i", 0.4606, 0.0168, 0.3743], ["H", "2i", 0.4662, 0.8591, 0.2597], ["C", "2i", 0.0589, 0.5928, 0.2437], ["C", "2i", 0.1032, 0.3758, 0.086], ["C", "2i", 0.1547, 0.0398, 0.7251], ["C", "2i", 0.1677, 0.8309, 0.5565], ["C", "2i", 0.2077, 0.3801, 0.3056], ["C", "2i", 0.2561, 1.0045, 0.6279], ["C", "2i", 0.2893, 0.1339, 0.5555], ["C", "2i", 0.3514, 0.7422, 0.9777], ["C", "2i", 0.3976, 0.5548, 0.8121], ["C", "2i", 0.4229, 0.1283, 0.1719], ["C", "2i", 0.4737, 0.0722, 0.6537], ["O", "2i", 0.0865, 0.731, 0.2631], ["O", "2i", 0.1595, 0.3696, 0.0012], ["O", "2i", 0.2718, 0.0439, 0.1758], ["O", "2i", 0.3266, 0.3762, 0.367], ["O", "2i", 0.3513, 0.7395, 0.0712], ["O", "2i", 0.4329, 0.4382, 0.8014], ["O", "2i", 0.4908, 0.1815, 0.5784], ["Te", "2i", 0.1627, 0.9235, 0.8634], ["Te", "2i", 0.1906, 0.6347, 0.6296]], "relaxed_in": "r²SCAN+rVV10", "starting_structure": "a measured one from the Crystallography Open Database"}, "values": {"filled_shells": {"Fe 3d": {"electrons_per_atom": 6.9, "centre_eV": -1.74, "lower_mark_eV": -5.9, "upper_mark_eV": -0.3}, "H 1s": {"electrons_per_atom": 0.6, "centre_eV": -5.33, "lower_mark_eV": -8.9, "upper_mark_eV": -1.6}, "C 2p": {"electrons_per_atom": 2.5, "centre_eV": -5.41, "lower_mark_eV": -7.9, "upper_mark_eV": -1.9}, "O 2p": {"electrons_per_atom": 4.4, "centre_eV": -5.81, "lower_mark_eV": -8.7, "upper_mark_eV": -1.6}, "Te 5s": {"electrons_per_atom": 1.8, "centre_eV": -10.27, "lower_mark_eV": -12.7, "upper_mark_eV": -5.6}, "Te 5p": {"electrons_per_atom": 3.9, "centre_eV": -1.91, "lower_mark_eV": -4.9, "upper_mark_eV": -0.4}}, "shares_within_0.3_eV_of_the_valence_band_top_percent": {"Fe 3d": 43, "Te 5p": 18, "C 2p": 16, "O 2p": 10, "Te 5s": 1, "H 1s": 1, "the rest": 12}, "shares_within_0.3_eV_of_the_conduction_band_bottom_percent": {"Fe 3d": 47, "Te 5p": 19, "C 2p": 11, "O 2p": 6, "H 1s": 1, "the rest": 16}, "shares_of_the_highest_filled_state_percent": {"Fe 3d": 45, "C 2p": 18, "Te 5p": 12, "O 2p": 11, "Te 5s": 1, "H 1s": 1, "the rest": 13}, "shares_of_the_lowest_empty_state_percent": {"Fe 3d": 46, "Te 5p": 19, "C 2p": 12, "O 2p": 6, "the rest": 17}}, "ground_state": {"method": "r²SCAN+rVV10", "program": "our DFT code", "energy_above_hull_meV_per_atom": 333, "magnetic_order": "none"}, "notes_on_the_results": {"notes": ["The remaining notes are on the crystal's structure and ground state.", "Its volume ends 6% smaller than in the measured structure from which it began. The calculation leaves out thermal and zero-point expansion."]}, "run_times": {"this_property": ["Our DFT code, r²SCAN+rVV10 single point with density of states (60 atoms, 36 k-points, 280-point k-mesh for the density of states): 11 min on 16 vCPUs (Intel Xeon)."]}}